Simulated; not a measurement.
{"material": "amorphous Mg₀.₆Ti₀.₄O₁.₄ on GaN", "family": "amorphous insulators on GaN and silicon carbide", "design": {"channel": "GaN", "host": "Mg", "guest": "Ti", "share": 0.4, "nitrogen": 0}, "what": "one cell of amorphous Mg₀.₆Ti₀.₄O₁.₄", "formula": "Mg30Ti20O70", "method": "Quenched from the melt with the learned potential PET-MAD, which also gave the vibrations, and relaxed with its cell in r²SCAN (our DFT code). The gap with vibrations is from one snapshot, so its difference from the gap at rest is noisy. A gap is at Γ. It passes over one filled level for every 20 anions, and up to as many empty ones that are spread over fewer than ten atoms. The optical permittivity is from r²SCAN in VASP.", "check_against_measurements": {"summary": "Barriers for holes were compared with 18 photoemission values from three groups, mostly of simple oxides on GaN. A change of insulator within one group's values was 0.63 eV off, against 1.03 eV for predicting no change, but among the metal oxides alone it was hardly better than predicting no change. Barriers for electrons failed the same check (1.6 eV off, no better than no change), and oxynitrides, the interface's own dipole and the other properties are unchecked.", "properties": {"barrier for holes": {"bar": "missed, with an error in a change of 0.63 eV, where 0.5 was allowed and predicting no change gives 1.03", "least_change_taken_as_resolved": "0.65 eV"}}, "failed": {"barrier for electrons": "an error in a change of 1.63 eV, against a bar of 0.50 and 1.60 for predicting no change"}}, "known_limit": "Against 12 measured cases on GaN and SiC, ten of this method's conduction edges were within about 0.8 eV, as often high as low. MgO's was about 3 eV too low, and that of an oxide of Al and Ti 1.5 eV too high. So a change in the barrier for electrons between insulators was no better than predicting none.", "caveats": ["By our own rule, a cell is partly crystallised if its cations' strongest Bragg peak is over half a perfect crystal's. Glassy ones have 0.15 to 0.4 of it, and some lie between.", "The hybrid's gaps of these glasses can miss those of real films by about 2 eV either way. Silica's is 9.9 eV against a measured 8.9 (Afanas'ev and Stesmans, 2000), and MgO's barriers on GaN are 2.3 eV for holes and 0.1 for electrons, against a measured 1.2 and 2.8 (Supardan and colleagues, 2019)."], "quench_ps": 13.8, "partly_crystallised": false, "density_g_cm3": 3.337, "optical_permittivity_zz": 3.737, "gap_ev": {"r2scan": 3.676, "hse06": 4.923, "dielectric_dependent_pbe0": 5.871, "dielectric_dependent_pbe0_with_vibrations": 5.652}, "cations": {"Mg": {"anions_around": 5.0, "median_bond_angstrom": 2.049}, "Ti": {"anions_around": 5.3, "median_bond_angstrom": 1.911}}, "largest_force_left_ev_angstrom": 0.056, "structure_from_learned_potential": {"lattice_angstrom": [[11.148, 0.0, 0.0], [0.0, 11.148, 0.0], [0.0, 0.0, 11.148]], "sites_fractional": [["O", 0.7441, 0.7188, 0.2332], ["O", 0.5644, 0.0457, 0.9716], ["O", 0.0354, 0.2321, 0.9796], ["O", 0.991, 0.5819, 0.8444], ["O", 0.969, 0.2267, 0.2156], ["O", 0.7748, 0.1417, 0.9154], ["O", 0.2976, 0.1223, 0.9363], ["Ti", 0.8187, 0.6491, 0.3563], ["Ti", 0.4635, 0.8262, 0.6221], ["Ti", 0.5328, 0.4829, 0.9015], ["O", 0.8325, 0.3658, 0.0242], ["O", 0.6915, 0.7955, 0.9986], ["O", 0.1815, 0.0309, 0.5948], ["O", 0.9029, 0.1357, 0.6575], ["Mg", 0.0119, 0.0283, 0.5607], ["O", 0.6155, 0.0969, 0.6745], ["Mg", 0.4082, 0.9886, 0.9222], ["Mg", 0.1881, 0.8209, 0.065], ["Ti", 0.9101, 0.5556, 0.6963], ["Ti", 0.9776, 0.8917, 0.8067], ["O", 0.7995, 0.2658, 0.4577], ["Ti", 0.1416, 0.7117, 0.2992], ["Ti", 0.4947, 0.4119, 0.2068], ["Mg", 0.2273, 0.9118, 0.7092], ["Ti", 0.7222, 0.4086, 0.4208], ["Ti", 0.3254, 0.4165, 0.7364], ["Mg", 0.7151, 0.9552, 0.9458], ["O", 0.8674, 0.6104, 0.0722], ["O", 0.61, 0.5077, 0.1242], ["Mg", 0.9948, 0.7617, 0.512], ["Mg", 0.7729, 0.835, 0.6185], ["Mg", 0.573, 0.1605, 0.2674], ["O", 0.4812, 0.6839, 0.5301], ["O", 0.11, 0.7932, 0.7619], ["Ti", 0.7816, 0.4887, 0.1164], ["Ti", 0.0872, 0.3292, 0.1404], ["Mg", 0.2903, 0.555, 0.0274], ["O", 0.4962, 0.2485, 0.119], ["O", 0.2317, 0.6365, 0.1833], ["O", 0.1181, 0.3832, 0.2972], ["Ti", 0.7664, 0.1117, 0.7472], ["O", 0.6637, 0.0501, 0.378], ["Mg", 0.0306, 0.6315, 0.0199], ["O", 0.1663, 0.4406, 0.767], ["O", 0.7185, 0.1681, 0.1506], ["Mg", 0.5534, 0.2811, 0.6827], ["O", 0.281, 0.8421, 0.2953], ["O", 0.2971, 0.8032, 0.5781], ["O", 0.3054, 0.6153, 0.7317], ["Ti", 0.4056, 0.8925, 0.2081], ["Mg", 0.3108, 0.1709, 0.2569], ["O", 0.1938, 0.677, 0.9422], ["Mg", 0.2451, 0.9243, 0.458], ["Mg", 0.3097, 0.1498, 0.5713], ["O", 0.734, 0.2807, 0.7055], ["O", 0.6146, 0.8894, 0.5577], ["O", 0.7847, 0.6636, 0.6916], ["O", 0.3602, 0.4202, 0.9062], ["Mg", 0.0404, 0.3925, 0.8824], ["O", 0.4334, 0.0477, 0.2493], ["O", 0.4808, 0.209, 0.5074], ["Mg", 0.3133, 0.6268, 0.5473], ["Mg", 0.3497, 0.2808, 0.0114], ["O", 0.0371, 0.3086, 0.5177], ["O", 0.862, 0.467, 0.5468], ["O", 0.7853, 0.9432, 0.781], ["O", 0.0801, 0.0121, 0.8525], ["Mg", 0.8758, 0.1981, 0.0589], ["Mg", 0.8529, 0.793, 0.1021], ["O", 0.9868, 0.6334, 0.3692], ["O", 0.6011, 0.4126, 0.5427], ["O", 0.6917, 0.5305, 0.8892], ["O", 0.6878, 0.5868, 0.4393], ["O", 0.207, 0.1519, 0.3941], ["Ti", 0.6191, 0.1891, 0.0178], ["O", 0.2159, 0.2302, 0.1221], ["O", 0.6077, 0.3317, 0.3233], ["Mg", 0.0569, 0.4926, 0.4592], ["O", 0.5073, 0.4738, 0.7417], ["Ti", 0.8813, 0.3026, 0.6029], ["O", 0.5549, 0.7338, 0.7421], ["O", 0.4662, 0.6245, 0.9737], ["Ti", 0.0636, 0.2228, 0.3778], ["O", 0.356, 0.4352, 0.1319], ["O", 0.365, 0.262, 0.708], ["O", 0.1261, 0.9929, 0.1049], ["Ti", 0.1435, 0.1, 0.9848], ["O", 0.3758, 0.3175, 0.3213], ["Mg", 0.602, 0.5863, 0.6235], ["O", 0.088, 0.8542, 0.3973], ["O", 0.9148, 0.3905, 0.7552], ["Mg", 0.8243, 0.1177, 0.3006], ["O", 0.3617, 0.8714, 0.0501], ["Mg", 0.7216, 0.8836, 0.3173], ["O", 0.4162, 0.9888, 0.5304], ["O", 0.3468, 0.4421, 0.5528], ["O", 0.2032, 0.5964, 0.4139], ["O", 0.8125, 0.4723, 0.282], ["O", 0.5324, 0.7936, 0.2468], ["O", 0.043, 0.6117, 0.6167], ["O", 0.5904, 0.3139, 0.9089], ["Mg", 0.5881, 0.6975, 0.0985], ["Mg", 0.0184, 0.9416, 0.2522], ["Mg", 0.7008, 0.7036, 0.8492], ["Mg", 0.2747, 0.4884, 0.2899], ["O", 0.8197, 0.7903, 0.4464], ["Mg", 0.4044, 0.7243, 0.8449], ["O", 0.8465, 0.9521, 0.2079], ["O", 0.9454, 0.8817, 0.6324], ["Ti", 0.4571, 0.3696, 0.4561], ["O", 0.4576, 0.5187, 0.334], ["O", 0.9336, 0.8191, 0.9393], ["Ti", 0.148, 0.6329, 0.7816], ["Ti", 0.568, 0.0482, 0.5205], ["Mg", 0.7638, 0.3684, 0.8587], ["O", 0.0986, 0.4601, 0.0426], ["O", 0.3852, 0.889, 0.7808], ["Mg", 0.5417, 0.6656, 0.3704], ["O", 0.0431, 0.769, 0.1636], ["O", 0.9735, 0.0837, 0.396]]}, "structure_after_r2scan": {"lattice_angstrom": [[11.4, 0.018, 0.222], [0.018, 11.136, -0.404], [0.222, -0.404, 11.018]], "sites_fractional": [["O", 0.7258, 0.7256, 0.2704], ["O", 0.5763, 0.0375, 0.9553], ["O", 0.0418, 0.2247, 0.9807], ["O", 0.9978, 0.5808, 0.8626], ["O", 0.9685, 0.2237, 0.2153], ["O", 0.7751, 0.1648, 0.8937], ["O", 0.3107, 0.1147, 0.9356], ["Ti", 0.8152, 0.6511, 0.3744], ["Ti", 0.4464, 0.8381, 0.5995], ["Ti", 0.5341, 0.4743, 0.8966], ["O", 0.8332, 0.3705, 0.0259], ["O", 0.6869, 0.7899, 0.0027], ["O", 0.1827, 0.0358, 0.5962], ["O", 0.8886, 0.137, 0.6388], ["Mg", 0.0168, 0.0322, 0.5632], ["O", 0.6023, 0.1089, 0.6512], ["Mg", 0.4191, 0.9812, 0.921], ["Mg", 0.1972, 0.8186, 0.084], ["Ti", 0.9198, 0.557, 0.7101], ["Ti", 0.9972, 0.8938, 0.8184], ["O", 0.8035, 0.2713, 0.4405], ["Ti", 0.13, 0.7068, 0.3089], ["Ti", 0.5038, 0.4122, 0.2028], ["Mg", 0.2244, 0.9221, 0.7161], ["Ti", 0.7192, 0.4039, 0.4149], ["Ti", 0.3254, 0.417, 0.7353], ["Mg", 0.7259, 0.9405, 0.9302], ["O", 0.8648, 0.6242, 0.0837], ["O", 0.6141, 0.5146, 0.1237], ["Mg", 0.9892, 0.7609, 0.5389], ["Mg", 0.7237, 0.813, 0.6352], ["Mg", 0.5808, 0.1539, 0.2562], ["O", 0.4689, 0.6832, 0.5264], ["O", 0.1221, 0.7882, 0.785], ["Ti", 0.7815, 0.4986, 0.1208], ["Ti", 0.0853, 0.3228, 0.1433], ["Mg", 0.3059, 0.5603, 0.0293], ["O", 0.5023, 0.2416, 0.1148], ["O", 0.2259, 0.6274, 0.1884], ["O", 0.1183, 0.3818, 0.3026], ["Ti", 0.7538, 0.1114, 0.7279], ["O", 0.6672, 0.0599, 0.3738], ["Mg", 0.0368, 0.6201, 0.049], ["O", 0.1691, 0.4403, 0.7748], ["O", 0.7244, 0.1547, 0.1335], ["Mg", 0.552, 0.2864, 0.6708], ["O", 0.2612, 0.8565, 0.2775], ["O", 0.287, 0.807, 0.5729], ["O", 0.3081, 0.6153, 0.7349], ["Ti", 0.4018, 0.8891, 0.2048], ["Mg", 0.3169, 0.1697, 0.2511], ["O", 0.1924, 0.668, 0.9605], ["Mg", 0.2375, 0.9228, 0.4557], ["Mg", 0.3043, 0.1518, 0.5581], ["O", 0.7269, 0.2891, 0.6931], ["O", 0.6028, 0.8846, 0.521], ["O", 0.8253, 0.6868, 0.7212], ["O", 0.3601, 0.4174, 0.9033], ["Mg", 0.0396, 0.387, 0.8856], ["O", 0.4404, 0.0451, 0.2448], ["O", 0.4708, 0.2029, 0.4787], ["Mg", 0.3038, 0.6265, 0.5498], ["Mg", 0.3603, 0.2797, 0.0078], ["O", 0.0321, 0.3128, 0.5193], ["O", 0.8558, 0.4714, 0.5618], ["O", 0.7428, 0.9536, 0.753], ["O", 0.1058, 0.0125, 0.8474], ["Mg", 0.8775, 0.2005, 0.0491], ["Mg", 0.8377, 0.8067, 0.1074], ["O", 0.9826, 0.6295, 0.3753], ["O", 0.5926, 0.4053, 0.5339], ["O", 0.6901, 0.5197, 0.8808], ["O", 0.6882, 0.5887, 0.46], ["O", 0.2116, 0.1585, 0.3925], ["Ti", 0.6258, 0.1824, 0.0059], ["O", 0.2213, 0.2319, 0.1205], ["O", 0.6122, 0.329, 0.3096], ["Mg", 0.0575, 0.4925, 0.4603], ["O", 0.5033, 0.4712, 0.7375], ["Ti", 0.8719, 0.3095, 0.6044], ["O", 0.5853, 0.726, 0.7274], ["O", 0.4694, 0.6251, 0.9641], ["Ti", 0.0678, 0.2233, 0.3786], ["O", 0.3734, 0.4411, 0.125], ["O", 0.3671, 0.2635, 0.6941], ["O", 0.1318, 0.9917, 0.1029], ["Ti", 0.1573, 0.0985, 0.9901], ["O", 0.3729, 0.3256, 0.3093], ["Mg", 0.5784, 0.5771, 0.6121], ["O", 0.0817, 0.8482, 0.4153], ["O", 0.9179, 0.3848, 0.7601], ["Mg", 0.8323, 0.1202, 0.3018], ["O", 0.3677, 0.8662, 0.0435], ["Mg", 0.7373, 0.8914, 0.3619], ["O", 0.4062, 0.9845, 0.5164], ["O", 0.3429, 0.4437, 0.5504], ["O", 0.1989, 0.5973, 0.4165], ["O", 0.8082, 0.479, 0.2839], ["O", 0.5024, 0.7731, 0.2402], ["O", 0.0489, 0.6068, 0.6253], ["O", 0.5836, 0.3098, 0.9058], ["Mg", 0.5772, 0.6947, 0.0923], ["Mg", 0.0202, 0.9375, 0.2626], ["Mg", 0.7033, 0.6876, 0.8516], ["Mg", 0.276, 0.4864, 0.2862], ["O", 0.8258, 0.7897, 0.4798], ["Mg", 0.4295, 0.7173, 0.8242], ["O", 0.8509, 0.9434, 0.2358], ["O", 0.9667, 0.899, 0.6603], ["Ti", 0.4513, 0.3683, 0.4474], ["O", 0.4692, 0.5167, 0.3393], ["O", 0.895, 0.8927, 0.9493], ["Ti", 0.153, 0.626, 0.8021], ["Ti", 0.557, 0.0524, 0.5022], ["Mg", 0.7651, 0.3573, 0.859], ["O", 0.0873, 0.4514, 0.0537], ["O", 0.3944, 0.8825, 0.7674], ["Mg", 0.5561, 0.6704, 0.3671], ["O", 0.0459, 0.7683, 0.1716], ["O", 0.9846, 0.0824, 0.3941]]}, "run_times": ["r²SCAN and HSE06 on the channel's crystal in our DFT code (4 atoms): 11 s on 16 vCPUs (Intel Xeon).", "melt, quench and vibrations of the glass with PET-MAD, 6 runs (120 atoms): 4,976 to 8,808 s each on 4 vCPUs (AMD EPYC).", "r²SCAN relaxation of the glass in our DFT code, 6 runs (120 atoms): 245 to 860 s each on 16 vCPUs (AMD EPYC, Intel Xeon).", "levels of the glass in our DFT code, once with HSE06 and twice with dielectric-dependent PBE0, 6 runs (120 atoms): 356 to 1,437 s each on 16 vCPUs (AMD EPYC, Intel Xeon).", "melt and quench of the insulator on the channel with PET-MAD, 10 runs (297 atoms): 1,451 to 3,775 s each on 16 vCPUs (AMD EPYC).", "r²SCAN relaxation of the stack in our DFT code, 10 runs (387 atoms): 356 to 854 s each on 16 vCPUs (Intel Xeon)."]}